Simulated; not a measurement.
{"formula": "Ni7PtSi8", "space_group": "P-1", "property": "core-level shift in X-ray photoemission", "of": {"line": "Pt 4f", "reference": "platinum, in space group 225"}, "method": {"name": "r²SCAN without spin–orbit coupling, with a core electron lifted to the Fermi level on one atom in a supercell of 32 atoms, and the valence electrons relaxed (ΔSCF). Our own script subtracts the reference crystal's result", "program": "VASP 6.6.1", "known_error": "In our tests on 43 lines of metals it missed the measured shifts by 0.3 eV on average, and Pd's and Pt's in intermetallics were about 0.6 too high."}, "notes": ["A positive shift is a higher binding energy than the reference's. The initial-state part is from the level's depth in the ground state, and the screening part is positive where the hole is screened less well than in the reference. Satellites, vibrations and surfaces are left out.", "The level's depth is from the crystal's own cell, and the screening part from two runs of the supercell with the same settings, with the hole and without. There the hole's atom is a species of its own, and the others may have softer PAW files.", "The reference was calculated at its measured structure."], "structure": {"cell": {"a": 7.656, "b": 7.673, "c": 8.5, "alpha": 114.29, "beta": 114.22, "gamma": 95.03}, "sites": [["Ni", "2i", 0.0292, 0.3394, 0.3762], ["Ni", "2i", 0.1637, 0.9691, 0.6253], ["Ni", "2i", 0.2244, 0.914, 0.1265], ["Ni", "2i", 0.279, 0.5909, 0.8706], ["Ni", "2i", 0.3424, 0.53, 0.3794], ["Ni", "2i", 0.4132, 0.2199, 0.1277], ["Ni", "2i", 0.4682, 0.1573, 0.6195], ["Pt", "2i", 0.0911, 0.2807, 0.8744], ["Si", "2i", 0.066, 0.6376, 0.386], ["Si", "2i", 0.1123, 0.1903, 0.1305], ["Si", "2i", 0.1407, 0.067, 0.3815], ["Si", "2i", 0.2114, 0.6211, 0.1369], ["Si", "2i", 0.3071, 0.8889, 0.8759], ["Si", "2i", 0.3626, 0.4452, 0.6254], ["Si", "2i", 0.4018, 0.3054, 0.8744], ["Si", "2i", 0.4431, 0.8617, 0.6256]], "relaxed_in": "r²SCAN", "starting_structure": "an ordered model of a disordered alloy, made by putting other elements into a structure from the Materials Project or the Crystallography Open Database and relaxing it with the learned potential PET-OMat"}, "values": {"binding_energy_from_the_fermi_level_eV": 73.21, "binding_energy_shift_eV": 2.14, "initial_state_part_eV": 1.34, "screening_part_eV": 0.8, "counted_from": "the Fermi level", "reference_counted_from": "the Fermi level"}, "ground_state": {"method": "r²SCAN", "program": "our DFT code", "energy_above_hull_meV_per_atom": 6, "magnetic_order": "none"}, "run_times": {"this_property": ["VASP, r²SCAN ground state with its core levels, 2 runs: 17 s (1 atom, 24×24×24 k-mesh) and 72 min (32 atoms, 294 k-points) on 16 vCPUs.", "VASP, r²SCAN ΔSCF core-level binding energy from a ground state and a core-hole run, 2 runs (4×4×4 k-mesh): 4.8 min (27 atoms) and 12 min (32 atoms) on 16 vCPUs (AMD EPYC).", "Together these used 24 vCPU-hours.", "Its runs, timed or not, include those on its reference."]}}